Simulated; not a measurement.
{"formula": "BaVF5", "space_group": "C2/c", "property": "magnetic ordering temperature, exchange couplings and magnons", "method": {"name": "r²SCAN+U (U = 1 eV on V) fit to collinear orders' energies, with a classical Monte Carlo", "program": "The DFT code and UppASD 6.0.2", "known_error": "On oxides and fluorides with a U it was mostly too low, and came within a quarter of the measured ordering temperature for 7 of 9 in our first test but only 1 of 11 in a second, where it gave 0.1 to 2 times the measured one, and it was far too high for a ferromagnetic iodide."}, "notes": ["These values belong to the calculated collinear order, which may well not be the real one, and another order would have others.", "The couplings are from the energies of collinear orders, with the relaxed crystal held. 16 runs were made, in cells of up to 28 atoms. The k-meshes have 20 to 45 points.", "The model leaves out anisotropy, which can hold a collinear order against a small gain.", "The Curie–Weiss temperature is much rougher than an ordering temperature, and can have the wrong sign where couplings compete.", "A coupling's neighbours are the number of such pairs that an atom of its first site has, on average.", "With the same couplings, quantum spins S would have mean-field and Curie–Weiss temperatures (S + 1)/S times as large as these classical ones.", "With a U the couplings and magnons may still be too strong. Classical spins order too low, which can hide that in the temperature.", "The remaining notes are on the crystal's structure and ground state.", "In our tests on five chlorides and bromides, the gap in r²SCAN with a U was up to 1.5 eV too narrow. We have tested no fluoride, whose gap may be several eV too narrow.", "r²SCAN+U can choose the wrong magnetic order, or give one to a crystal that really has none."], "caution": "Some of these results are doubtful; see the notes after them.", "structure": {"cell": {"a": 9.72, "b": 7.038, "c": 8.095, "beta": 114.36}, "sites": [["Ba", "4e", 0, 0.449, 0.25], ["V", "4a", 0, 0, 0], ["F", "4e", 0, 0.06, 0.25], ["F", "8f", 0.0132, 0.2714, 0.9709], ["F", "8f", 0.2124, 0.0193, 0.6071]], "relaxed_in": "r²SCAN+U (U = 1 eV on V)", "starting_structure": "a calculated one from the Alexandria database"}, "values": {"neel_temperature_K": null, "mean_field_temperature_K": 16, "curie_weiss_temperature_K": -15, "model_keeps_the_order": false, "magnon_bandwidth_meV": null, "mean_spins_with_what_they_induce_μB": {"V": 2.0}, "chief_couplings": [{"pair": "V–V", "distance_Å": 4.05, "neighbours": 2, "spins": "opposed", "J_meV": -2.01}, {"pair": "V–V", "distance_Å": 6.01, "neighbours": 6, "spins": "67% opposed", "J_meV": 0.01}, {"pair": "V–V", "distance_Å": 6.01, "neighbours": 2, "spins": "parallel", "J_meV": 0.0}, {"pair": "V–V", "distance_Å": 7.04, "neighbours": 2, "spins": "parallel", "J_meV": 0.01}, {"pair": "V–V", "distance_Å": 8.1, "neighbours": 2, "spins": "parallel", "J_meV": 0.01}, {"pair": "V–V", "distance_Å": 8.12, "neighbours": 4, "spins": "opposed", "J_meV": 0.0}]}, "measured": ["Measured on BaVF5 (phase not stated): Curie-Weiss temperature -45 K (magnetic susceptibility)."], "ground_state": {"method": "r²SCAN+U", "program": "dft", "energy_above_hull_meV_per_atom": 62, "magnetic_order": "antiferromagnetic"}, "notes_on_the_results": {"notes": ["They are fitted to E = −Σ J e·e over pairs of unit vectors, so a positive J favours parallel spins. There are 7 couplings, out to 8.1 Å, which take in those of longer bonds. The fit misses the energies by 0.00 meV per spin, where those energies span 4.0 meV per spin.", "All of one atom's couplings add up to: V +4.05 meV. In such a sum each counts as positive where it favours this order. In the model, parallel spins lie 4.0 meV per spin above this order, with the structure held.", "Cooled in UppASD, the model ends in a spiral or canted state, under 0.01 meV per spin below this order. That gain is 0.2% of the cooled state's energy. In that state the V–V pairs at 6.01 Å that are opposed in this order have a mean cosine of +0.99, and the V–V pairs at 6.01 Å that are parallel in this order have a mean cosine of −0.99.", "In a classical Monte Carlo (UppASD) the cooled state orders at 1.2 K, against 16 K in mean field. Since that state isn't the collinear order that was calculated, only the mean-field figure, which is nearly the same for both, is given as a value. Its couplings of over a twentieth of the strongest join the spins only into chains. The Monte Carlo's figure then rests on what little holds the order together, and on the shape of the sample that was simulated, so it isn't given as a value. Whether and where the real crystal orders would also depend on quantum fluctuations and on the anisotropy, which is left out.", "The remaining notes are on the crystal's structure and ground state.", "The crystal lies 62 meV per atom above another structure of this formula, one built by analogy with a form of BaMnF₅, in space group P2_12_12_1."]}, "run_times": {"this_property": ["r²SCAN+U single point, 15 runs (spin-polarised): from 9 s (14 atoms, 45 k-points) to 27 s (28 atoms, 24 k-points) on 16 vCPUs (AMD EPYC), summing to 4.4 min.", "r²SCAN+U single point (14 atoms, 45 k-points, spin-polarised): 23 s on 4 vCPUs (AMD EPYC).", "UppASD, classical Heisenberg Monte Carlo temperature scan with the model's ground state (2 spins and 18 couplings per cell, supercells of some thousands of spins): 25 s on 16 vCPUs (Intel Xeon).", "Together these used 78 vCPU-minutes."]}}